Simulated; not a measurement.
{"material": "amorphous Al₅₆B₄₄ oxynitride with 10% N", "family": "silicate glasses and oxynitrides", "design": {"base": "Al", "second": "B", "second_percent": 44, "third": null, "third_percent": 0, "fourth": null, "fourth_percent": 0, "nitrogen": 10}, "nominal_atomic_percent": {"Al": 23.06, "B": 18.12, "N": 5.88, "O": 52.94}, "method": "One cell of this glass, which learned potentials quenched from the melt and DFT then relaxed. One cell's values scatter about the glass's. Springs kept the hot anions from pairing. So fast a quench leaves more disorder than a real glass has, and the composition may really crystallise or unmix. VASP then calculated the cells in r²SCAN+rVV10 at one k-point, without spin. A cell counts as relaxed if no force is over 0.15 eV/Å. A learned potential proposes how the ions follow a strain or a field, and directions in which it slides are pinned. That can leave one cell's modulus a fifth too high. The moduli are Voigt's averages, an upper bound. Neighbours are counted within 1.32 times the cation's usual distance to its three nearest anions, and their means are over the cations. The mean bond length averages each kind of bond's median. The formation energy is from the elements' crystals and molecules, whose runs had their own cutoff and k-meshes, with no correction. The electrons' responses are plain r²SCAN's. The spectrum is of independent electrons on a finer mesh, with the empty bands raised by HSE06's shift. Tauc's line is fitted where α is 30,000 to 200,000 per cm, and no gap is given where it ends well below the cells' lowest transitions. The index is at 633 nm, from ε∞ in a finite field, with that spectrum's dispersion.", "check_against_measurements": {"summary": "Against measurements on dense films and bulk glasses of oxides and oxynitrides, this method's mean error, and its root-mean-square error in a change, were: density 1% low and 5% (45 cases); Young's modulus 18% low and 21% (29 cases); index 1% high and 3% (34 cases); dielectric constant κ 3% low and 37% (76 cases); Tauc gap 13% low and 23% (31 cases, and 1 with no value). Over amorphous materials of all sorts, they were 1% high and 2% for 50 bond lengths, and 1% high and 13% for 53 coordination numbers. No formation energy or thermal conductivity was compared.", "properties": {"density": {"bar": "met", "least_change_taken_as_resolved": "12%"}, "Young's modulus": {"bar": "missed, with an error in a change of 21% (23% among films), against a bar of 11% and 64% for predicting no change", "least_change_taken_as_resolved": "26%"}, "refractive index": {"bar": "missed, with an error in a change of 4.1% among films, against a bar of 3.5% and 19% for predicting no change", "least_change_taken_as_resolved": "7%"}, "dielectric constant κ": {"bar": "missed, with an error in a change of 37% (45% among films), against a bar of 15% and 90% for predicting no change", "least_change_taken_as_resolved": "45%"}, "Tauc gap": {"bar": "missed, with an error in a change of 23%, against a bar of 9% and 39% for predicting no change", "least_change_taken_as_resolved": "26%"}, "mean bond length": {"bar": "missed, with an error in a change of 2.7% among films, against a bar of 2% and 22% for predicting no change", "least_change_taken_as_resolved": "4%"}, "mean coordination number": {"bar": "missed, with an error in a change of 13% (15% among films), against a bar of 10% and 69% for predicting no change", "least_change_taken_as_resolved": "17%"}}}, "atoms_in_the_cell": {"Al": 24, "B": 18, "N": 6, "O": 54}, "density_g_per_cm3": 2.873, "youngs_modulus_gpa": 139.065, "mean_coordination": 4.071, "mean_bond_length_angstrom": 1.691, "formation_energy_ev_per_atom": -2.717, "static_dielectric_constant": 6.959, "refractive_index": 1.679, "tauc_gap_ev": 6.067, "bulk_modulus_gpa": 104.688, "shear_modulus_gpa": 54.381, "electronic_dielectric_constant": 2.777, "hse06_gap_between_levels_at_gamma_ev": 4.812, "failures": [], "structure_from_the_learned_potential": {"cubic_cell_side_angstrom": 10.115, "positions_angstrom": {"Al": [[1.901, 8.104, 2.668], [5.801, 7.499, 0.351], [6.023, 10.016, 6.722], [6.388, 7.978, 3.553], [0.26, 2.524, 0.931], [2.734, 1.051, 2.46], [2.086, 0.208, 4.799], [1.83, 7.121, 5.27], [5.297, 1.174, 3.635], [8.621, 8.373, 6.03], [4.083, 7.476, 7.924], [6.834, 5.588, 8.894], [7.03, 2.575, 5.256], [9.134, 5.208, 6.665], [3.738, 9.197, 0.311], [1.425, 2.844, 6.594], [2.996, 6.332, 0.775], [3.527, 0.53, 7.641], [9.139, 9.942, 1.798], [1.198, 0.755, 9.407], [9.926, 1.608, 4.05], [6.133, 2.321, 8.653], [6.562, 5.544, 2.164], [2.962, 3.249, 9.16]], "B": [[9.532, 6.545, 9.045], [4.142, 6.48, 3.637], [8.786, 2.592, 6.805], [5.092, 1.883, 0.674], [7.554, 5.765, 5.071], [7.82, 8.175, 8.325], [0.826, 9.797, 6.921], [2.203, 3.986, 1.782], [8.917, 4.026, 2.751], [0.633, 5.461, 3.38], [5.044, 3.955, 3.918], [4.799, 4.879, 7.98], [3.039, 4.644, 5.131], [7.325, 10.09, 4.11], [1.311, 6.544, 7.528], [9.32, 4.007, 8.761], [0.116, 7.454, 1.077], [6.651, 0.129, 0.483]], "N": [[3.968, 7.453, 9.807], [6.408, 1.523, 0.222], [9.825, 3.442, 7.394], [5.994, 2.93, 3.799], [6.557, 0.747, 5.192], [8.667, 5.337, 8.491]], "O": [[1.467, 2.478, 9.669], [7.639, 4.503, 5.653], [0.309, 0.232, 8.027], [7.107, 6.185, 3.913], [8.225, 6.64, 5.957], [5.262, 6.136, 7.638], [6.276, 9.813, 3.098], [6.471, 7.341, 1.942], [2.193, 9.919, 6.602], [9.554, 4.882, 3.673], [0.131, 0.765, 0.733], [9.357, 3.502, 9.976], [7.857, 4.377, 2.08], [7.835, 9.65, 0.689], [4.438, 2.591, 9.809], [2.851, 0.061, 9.257], [2.793, 4.543, 0.666], [6.897, 7.489, 9.032], [1.078, 1.674, 5.356], [1.455, 7.157, 1.07], [4.467, 1.484, 1.837], [5.528, 9.359, 0.363], [7.483, 9.088, 7.317], [4.591, 9.029, 7.241], [10.025, 8.433, 2.024], [3.568, 0.909, 4.078], [2.233, 8.59, 4.373], [3.403, 6.876, 2.454], [2.767, 9.484, 1.74], [2.013, 2.649, 1.924], [9.32, 6.837, 0.313], [9.594, 2.801, 2.583], [6.071, 5.602, 0.364], [7.687, 8.734, 4.586], [5.217, 1.211, 7.62], [1.111, 0.599, 3.251], [2.489, 7.146, 7.104], [4.066, 3.802, 4.897], [3.517, 4.635, 8.211], [9.106, 7.763, 8.247], [0.086, 9.094, 6.0], [0.866, 6.332, 8.768], [7.569, 2.337, 7.369], [2.727, 2.194, 7.596], [1.603, 4.821, 2.659], [4.893, 7.454, 4.235], [0.535, 6.272, 6.416], [8.826, 2.296, 5.42], [4.957, 5.129, 3.126], [1.924, 4.278, 5.751], [3.16, 5.965, 4.712], [8.576, 0.516, 3.416], [5.929, 4.081, 8.245], [0.87, 6.729, 3.771]]}}, "structure_relaxed_by_dft": {"cubic_cell_side_angstrom": 10.114, "positions_angstrom": {"Al": [[1.901, 8.111, 2.664], [5.806, 7.498, 0.343], [6.027, 10.016, 6.716], [6.391, 7.982, 3.548], [0.262, 2.528, 0.939], [2.746, 1.057, 2.464], [2.089, 0.209, 4.801], [1.813, 7.132, 5.269], [5.305, 1.177, 3.643], [8.622, 8.363, 6.02], [4.083, 7.482, 7.911], [6.83, 5.578, 8.885], [7.018, 2.582, 5.281], [9.13, 5.2, 6.661], [3.743, 9.201, 0.308], [1.424, 2.837, 6.6], [2.999, 6.343, 0.771], [3.531, 0.54, 7.636], [9.151, 9.943, 1.804], [1.206, 0.762, 9.414], [9.927, 1.61, 4.056], [6.128, 2.325, 8.65], [6.559, 5.541, 2.164], [2.966, 3.263, 9.171]], "B": [[9.529, 6.533, 9.05], [4.139, 6.48, 3.638], [8.791, 2.587, 6.802], [5.1, 1.891, 0.675], [7.545, 5.759, 5.067], [7.826, 8.173, 8.326], [0.835, 9.786, 6.929], [2.205, 3.998, 1.779], [8.909, 4.022, 2.765], [0.614, 5.463, 3.387], [5.045, 3.953, 3.919], [4.789, 4.883, 7.962], [3.023, 4.642, 5.128], [7.334, 10.09, 4.109], [1.315, 6.533, 7.531], [9.317, 4.0, 8.769], [0.122, 7.457, 1.076], [6.662, 0.13, 0.488]], "N": [[3.974, 7.456, 9.794], [6.412, 1.519, 0.218], [9.824, 3.436, 7.399], [5.992, 2.933, 3.815], [6.573, 0.74, 5.19], [8.668, 5.33, 8.497]], "O": [[1.479, 2.483, 9.689], [7.625, 4.498, 5.66], [0.32, 0.226, 8.037], [7.102, 6.18, 3.905], [8.22, 6.635, 5.956], [5.258, 6.141, 7.614], [6.275, 9.816, 3.093], [6.471, 7.34, 1.936], [2.205, 9.919, 6.604], [9.54, 4.874, 3.705], [0.141, 0.766, 0.739], [9.351, 3.489, 9.983], [7.861, 4.383, 2.075], [7.848, 9.645, 0.693], [4.444, 2.601, 9.805], [2.856, 0.064, 9.253], [2.798, 4.553, 0.657], [6.898, 7.477, 9.024], [1.064, 1.654, 5.378], [1.463, 7.17, 1.059], [4.478, 1.49, 1.845], [5.531, 9.358, 0.366], [7.484, 9.081, 7.308], [4.599, 9.035, 7.239], [10.036, 8.436, 2.031], [3.576, 0.907, 4.086], [2.23, 8.596, 4.368], [3.394, 6.882, 2.454], [2.771, 9.491, 1.737], [2.037, 2.658, 1.949], [9.317, 6.828, 0.325], [9.599, 2.801, 2.592], [6.069, 5.595, 0.359], [7.698, 8.72, 4.571], [5.219, 1.22, 7.607], [1.118, 0.609, 3.254], [2.483, 7.161, 7.107], [4.059, 3.806, 4.897], [3.505, 4.641, 8.201], [9.112, 7.756, 8.252], [0.096, 9.07, 6.01], [0.871, 6.311, 8.775], [7.562, 2.341, 7.36], [2.725, 2.197, 7.606], [1.552, 4.837, 2.614], [4.899, 7.452, 4.236], [0.536, 6.259, 6.417], [8.82, 2.299, 5.408], [4.945, 5.131, 3.119], [1.9, 4.255, 5.726], [3.145, 5.967, 4.714], [8.583, 0.515, 3.415], [5.921, 4.083, 8.236], [0.858, 6.733, 3.774]]}}, "run_times": ["melt and quench on the learned potential PET-MAD-S 1.6 (with VASP's single points, to correct its pressure), 6 runs (102 atoms): 5,255 to 8,296 s each on 4 vCPUs (AMD EPYC).", "r²SCAN+rVV10 relaxation in VASP, 6 runs (102 atoms): 295 to 498 s each on 16 vCPUs (AMD EPYC).", "r²SCAN response to a field in VASP, 4 runs (102 atoms): 407 to 1,092 s each on 16 vCPUs (AMD EPYC, Intel Xeon).", "r²SCAN+rVV10 force constants in VASP, 4 runs (102 atoms): 540 to 730 s each on 16 vCPUs (AMD EPYC).", "r²SCAN+rVV10 elastic constants in VASP, 6 runs (102 atoms): 583 to 1,322 s each on 16 vCPUs (AMD EPYC).", "HSE06 levels in VASP, 4 runs (102 atoms): 68 to 145 s each on 16 vCPUs (AMD EPYC, Intel Xeon).", "r²SCAN optical spectrum in VASP, 4 runs (102 atoms): 299 to 715 s each on 16 vCPUs (AMD EPYC, Intel Xeon)."]}